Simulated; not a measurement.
{"formula": "HfGeBr6", "space_group": "C2/m", "property": "relaxed structure and formation energy", "method": {"name": "r²SCAN+rVV10", "program": "dft", "known_error": "On layered crystals in our tests, it missed measured formation enthalpies by 0.08 eV per atom and volumes by 1.9% on average. Its competing phases and elements may have used any of our builds. Put on one zero, their energies agreed within 0.13 meV per atom in nine of ten, but about one magnetic run in fifty ended in another state."}, "notes": ["The values with spin–orbit coupling rest on a further run, with no atom moved. All the others leave it out.", "The hull is built from a list of measured and predicted phases of these elements, in the same method. Most of those were relaxed by a learned potential and then loosely by DFT, which in a few left the potential's cell as it was.", "In our tests the cohesive energies of 22 transition metals missed by 0.4 eV per atom on average, and a compound carries its elements' errors in proportion.", "A label such as Br1 counts that element's sites, in the structure's order.", "The formation energy is relative to hcp Hf, diamond Ge and solid Br₂.", "The gap of a halide in r²SCAN+rVV10 is typically 25 to 35% too narrow, by our tests."], "values": {"formation_energy_eV_per_atom": -1.165, "energy_above_hull_meV_per_atom": 52, "cohesive_energy_eV_per_atom": 3.62, "band_gap_eV": 2.56, "gap_is_direct": false, "least_direct_gap_eV": 2.61, "density_g_per_cm3": 4.99, "volume_Å3_per_atom": 30.4, "magnetic_order": "none", "formation_energy_with_spin_orbit_eV_per_atom": -1.161, "band_gap_with_spin_orbit_eV": 2.49, "least_direct_gap_with_spin_orbit_eV": 2.53, "dimensions_of_bonding": 2, "is_polar": false, "nearest_neighbours_Å": {"Hf–Br": 2.59, "Ge–Br": 2.76}, "neighbours": {"Hf": "6 Br (2 at 2.59 and 4 at 2.62 Å) [HfBr₆ octahedron]", "Ge": "6 Br (4 at 2.76 and 2 at 2.80 Å) [GeBr₆ octahedron, angles 84 to 96°]", "Br1": "1 Hf at 2.59 Å and 1 Ge at 2.80 Å (Hf–Br–Ge 179°)", "Br2": "1 Hf at 2.62 Å and 1 Ge at 2.76 Å (Hf–Br–Ge 93°)"}, "shortest_distances_of_other_pairs_Å": {"Hf–Ge": 3.92}, "lowest_mixture_of_other_formulas": [{"formula": "HfBr4", "space_group": "P2/c", "share_of_atoms": 0.625, "formation_energy_eV_per_atom": -1.57, "structure_is_by_analogy": true}, {"formula": "GeBr2", "space_group": "P2_1/c", "share_of_atoms": 0.375, "formation_energy_eV_per_atom": -0.563, "structure_is_from": "the Materials Project"}], "energy_above_that_mixture_meV_per_atom": 28}, "structure": {"cell": {"a": 6.68, "b": 11.508, "c": 6.654, "beta": 108.04}, "sites": [["Hf", "2a", 0, 0, 0], ["Ge", "2d", 0, 0.5, 0.5], ["Br", "4i", 0.2443, 0, 0.7636], ["Br", "8j", 0.2342, 0.1602, 0.2403]], "relaxed_in": "r²SCAN+rVV10", "before_relaxation": {"source": "a calculated one from the Alexandria database", "space_group": "C2/m", "cell": {"a": 6.755, "b": 13.249, "c": 6.76, "beta": 107.84}, "sites": [["Hf", "2a", 0, 0, 0], ["Ge", "2d", 0, 0.5, 0.5], ["Br", "4i", 0.2395, 0, 0.7622], ["Br", "8j", 0.2357, 0.1396, 0.2363]]}}, "notes_on_the_results": {"notes": ["DFT reaches this structure both by itself and after a learned potential has taken the relaxation's first steps. No distortion of lower symmetry was looked for, except any that an order of spins or orbitals brings, so the crystal may be unstable against one.", "Through its 6 Br, Hf shares edges with 2 Ge, and corners with 2 Ge. Through its 6 Br, Ge shares edges with 2 Hf, and corners with 2 Hf.", "The strongest bonds, judged by their lengths, form layers, and the shortest contact between those is Br–Br at 3.87 Å.", "The crystal lies 52 meV per atom above another structure of this formula, one from our own calculations in space group R3. That structure has a formation energy of −1.216 eV per atom and 30.9 Å³ per atom, and is listed with 8 atoms in its primitive cell. On its own mesh of k-points, that structure's gap is 3.0 eV in r²SCAN+rVV10.", "No moments survive from a start with parallel spins.", "The band gap is indirect, from the zone-boundary point k = (0, 0, 0.5) to a point near k = (0.53, 0.08, 0.03). The least direct gap lies at the zone-boundary point k = (0, 0, 0.5). Here k is in the reciprocal axes of the conventional cell."]}, "run_times": {"relaxation_and_ground_state": ["The learned potential PET-MAD, first guess at the structure, which DFT may not use (8 atoms): 16 s on 4 vCPUs (Intel Xeon).", "r²SCAN+rVV10 single point, 3 runs (8 atoms): from 9 s to 10 s (both of those: 36 k-points, spin-polarised) on 4 vCPUs, summing to 28 s.", "r²SCAN+rVV10 relaxation, 3 runs (8 atoms): from 7 s (3×3×3 k-mesh, 5 steps) to 11 s (36 k-points, 7 steps) on 4 vCPUs (AMD EPYC), summing to 28 s.", "r²SCAN+rVV10 relaxation (8 atoms, 180 k-points, 4 steps): 14 s on 16 vCPUs (Intel Xeon).", "r²SCAN+rVV10 single point with band energies (8 atoms, 36 k-points, bands at 99 k-points): 12 s on 16 vCPUs (Intel Xeon).", "r²SCAN+rVV10 single point with band energies, 2 runs (8 atoms, 36 k-points): 7 s (bands at 15 k-points) and 11 s (bands at 50 k-points) on 4 vCPUs (Intel Xeon).", "r²SCAN+rVV10+SOC single point with band energies (8 atoms, 3×3×3 k-mesh, bands at 10 k-points): 8 s on 16 vCPUs (Intel Xeon).", "Together these used 15 vCPU-minutes."]}}